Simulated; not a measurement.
{"formula": "C20H10Cl2N2", "space_group": "C2/c", "property": "spin–orbit splittings at the band edges", "method": {"name": "r²SCAN with spin–orbit coupling", "program": "dft", "known_error": "In our tests on 11 semiconductors with no atom heavier than tellurium, r²SCAN's split-off energies were typically 5% under the measured ones (in Carrier and Wei, arXiv:cond-mat/0403409), while its gaps are usually too narrow, and its spin splittings have had only one test against measurement (Sakano et al., arXiv:1205.3005)."}, "notes": ["The bands, and so the gap, were made self-consistent with spin–orbit coupling, with no atom moved.", "The crystal has an inversion, which with time reversal keeps every level twofold, so no band's spins are split.", "Coordinates of k are in the reciprocal axes of the conventional cell."], "caution": "The crystal's structure or ground state is in some doubt; see the notes after the results.", "structure": {"cell": {"a": 3.752, "b": 26.011, "c": 14.817, "beta": 95.67}, "sites": [["C", "8f", 0.0621, 0.1892, 0.2062], ["C", "8f", 0.0658, 0.0965, 0.2065], ["C", "8f", 0.0673, 0.0087, 0.2063], ["C", "8f", 0.0691, 0.0868, 0.7056], ["C", "8f", 0.1253, 0.1438, 0.1637], ["C", "8f", 0.1338, 0.0397, 0.6624], ["C", "8f", 0.1438, 0.1324, 0.6606], ["C", "8f", 0.1727, 0.4151, 0.4668], ["C", "8f", 0.2305, 0.3685, 0.424], ["C", "8f", 0.2389, 0.4605, 0.4233], ["H", "8f", 0.073, 0.4163, 0.533], ["H", "8f", 0.1063, 0.1692, 0.6924], ["H", "8f", 0.1761, 0.3324, 0.457], ["H", "8f", 0.1969, 0.4973, 0.4543], ["H", "8f", 0.2202, 0.1436, 0.097], ["N", "8f", 0.1329, 0.0522, 0.1644], ["Cl", "8f", 0.1394, 0.2464, 0.1525]], "relaxed_in": "r²SCAN+rVV10", "starting_structure": "a measured one from the Crystallography Open Database"}, "values": {"r²SCAN_gap_without_the_coupling_eV": 1.79, "r²SCAN_gap_with_the_coupling_eV": 1.79, "valence_top_at": "near k = (0.5, 0.17, 0)", "conduction_bottom_at": "near k = (0.5, 0.17, 0)", "valence_spin_splitting_meV": 0, "valence_spin_splitting_coefficient_α_eV_Å": 0, "conduction_spin_splitting_meV": 0, "conduction_spin_splitting_coefficient_α_eV_Å": 0}, "ground_state": {"method": "r²SCAN+rVV10", "program": "dft", "energy_above_hull_meV_per_atom": 284, "magnetic_order": "none"}, "notes_on_the_results": {"notes": ["Without the coupling, neither edge is a threefold level that lies clear of the other bands, so no split-off energy is given.", "The remaining notes are on the crystal's structure and ground state.", "Its volume ends 6% smaller than in the measured structure from which it began. The calculation leaves out thermal and zero-point expansion.", "In our tests on crystals of molecules, so narrow a gap in r²SCAN+rVV10 was typically 25 to 40% narrower than HSE06's, which may itself be too narrow."]}, "run_times": {"this_property": ["r²SCAN single point, 2 runs (68 atoms): 7 s (15 k-points) and 24 s (80 k-points) on 16 vCPUs (AMD EPYC).", "r²SCAN single point with band energies, 3 runs (68 atoms, 15 k-points): from 17 s (bands at 40 k-points) to 28 s (bands at 68 k-points) on 16 vCPUs (AMD EPYC), summing to 69 s.", "r²SCAN+SOC single point with band energies (68 atoms, 15 k-points, with a search for the band edges over many further k-points): 29 s on 16 vCPUs (AMD EPYC).", "Together these used 34 vCPU-minutes."]}}